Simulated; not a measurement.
{"formula": "TlSr2RuO6", "space_group": "C2/m", "property": "magnetic ground state among collinear orders", "method": {"name": "r²SCAN", "program": "dft", "known_error": "On insulators without a U in our tests, it told rightly whether a magnet has a net moment or is an antiferromagnet in 124 of 135, missed measured ordered moments by 0.4 μB on average, and gave an order to 9 of 22 that really have none. Its competing phases and elements may have used any of our builds. Put on one zero, their energies agreed within 0.13 meV per atom in nine of ten, but about one magnetic run in fifty ended in another state."}, "notes": ["The moments are spins alone, and a site's is that within a sphere whose radius is about 0.4 of its atom's shortest bond. That holds only a third to three quarters of a 4d or 5d ion's spin.", "A label such as O1 counts that element's sites, in the structure's order.", "The values with spin–orbit coupling rest on a further run, with no atom moved and the spins started along c. All the others leave it out.", "The magnetic orders were compared without spin–orbit coupling, which is strong on Ru, and can change which is lowest."], "caution": "Some of these results are doubtful; see the notes after them.", "structure": {"cell": {"a": 9.894, "b": 5.728, "c": 5.855, "beta": 124.71}, "sites": [["Tl", "2a", 0, 0, 0], ["Sr", "4i", 0.2465, 0, 0.7347], ["Ru", "2d", 0, 0.5, 0.5], ["O", "4i", 0.2701, 0, 0.1796], ["O", "8j", 0.0526, 0.2622, 0.3228]], "relaxed_in": "r²SCAN", "starting_structure": "a calculated one, made by putting other elements into a structure from the Materials Project or the Crystallography Open Database and relaxing it with the learned potential PET-OMat"}, "values": {"magnetic_order": "antiferromagnetic", "kind_of_order_is_decided_in_this_method": true, "net_moment_μB_per_formula_unit": 0.0, "site_moments_μB": {"Ru": [1.59, -1.59], "O1": [0.12, -0.12], "O2": [0.1, -0.1]}, "with_spin_orbit": {"sizes_of_spin_moments_μB": {"Ru": 1.58}}, "without_it_on_the_same_k_points": {"sizes_of_spin_moments_μB": {"Ru": 1.58}}, "list_of_orders": [{"order": "the ground state's order (spins opposed in 2/3 of the Ru–Ru pairs at 5.72 Å, half at 5.82 Å and all at 5.85 Å)", "energy_meV_per_magnetic_atom": -12.5}, {"order": "spins opposed in 2/3 of the Ru–Ru pairs at 5.72 Å, half at 5.82 Å and none at 5.85 Å", "energy_meV_per_magnetic_atom": -10.5}, {"order": "spins opposed in none of the Ru–Ru pairs at 5.72 Å, all at 5.82 Å and all at 5.85 Å", "energy_meV_per_magnetic_atom": -7.9}, {"order": "spins opposed in 2/3 of the Ru–Ru pairs at 5.72 Å, all at 5.82 Å and none at 5.85 Å", "energy_meV_per_magnetic_atom": -1.2}, {"order": "parallel spins", "energy_meV_per_magnetic_atom": 0}]}, "ground_state": {"method": "r²SCAN", "program": "dft", "energy_above_hull_meV_per_atom": 16}, "notes_on_the_results": {"notes": ["By their coarse meshes of k-points, the list's energies can be several meV off.", "Spins are opposed in 2/3 of the Ru–Ru pairs at 5.72 Å and in half at 5.83 Å. The spins form alternating (1 1 −1) layers, 4.1 Å apart.", "This is the lowest state found from seven collinear starts. The list's distances and energies, per Ru, are from rougher runs with fewer k-points, on the structure relaxed from parallel spins. With the two compared states relaxed and with the full k-points, this state lies 12.8 meV per Ru below parallel spins. The list leaves out further states, from +1.4 up.", "In its magnetic order, a distortion shifts atoms by up to 0.01 Å, which is averaged out in the structure that is given.", "Without a U, the gap in r²SCAN of a compound with moments on an open d shell can be several times too narrow."]}}